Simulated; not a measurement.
{"formula": "Mg3ZnIn2", "space_group": "Ibam", "property": "Bader charges", "method": {"name": "r²SCAN, with Bader's analysis of the density", "program": "our DFT code", "known_error": "In our tests on over 100 crystals, our DFT code's and VASP's mean charges of an element differed by 0.01 e in the median, and by about 0.3 e at most, in perchlorates, where our DFT code's match a calculation with all the electrons."}, "notes": ["A Bader charge is not an oxidation state: in a salt it's usually smaller, and in an alloy it also counts how the atoms share the space.", "Our own script averages the atoms' charges, and gives any maximum of the density on a bond between two like atoms of a non-metal or metalloid to those atoms.", "Electrons between the atoms, as in an electride, count as an atom's unless the density has a maximum there."], "caution": "The crystal's structure or ground state is in some doubt; see the notes after the results.", "values": {"mean_charges_e": {"Mg": 1.44, "Zn": -0.43, "In": -1.94}, "mean_basin_volumes_Å3": {"Mg": 8.4, "Zn": 21.5, "In": 43.4}}, "structure": {"cell": {"a": 5.955, "b": 14.783, "c": 6.065}, "sites": [["Mg", "4a", 0, 0, 0.25], ["Mg", "8j", 0.2373, 0.172, 0], ["Zn", "4b", 0.5, 0, 0.25], ["In", "8j", 0.233, 0.3683, 0]], "relaxed_in": "r²SCAN", "starting_structure": "a calculated one from the Alexandria database"}, "ground_state": {"method": "r²SCAN", "program": "our DFT code", "energy_above_hull_meV_per_atom": 91, "magnetic_order": "none"}, "notes_on_the_results": {"notes": ["The remaining notes are on the crystal's structure and ground state.", "Another structure of this formula, one from Alexandria in space group P4/mmm, lies 54 meV per atom below the crystal."]}, "run_times": {"this_property": ["Our DFT code, r²SCAN single point with Bader charges (12 atoms, 320 k-points): 69 s on 4 vCPUs (Intel Xeon)."]}}